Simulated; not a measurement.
{"molecule": "WF5(NHtBu)", "what": "The cross section and rate for the ionisation of (tert-butylamido)pentafluorotungsten by electrons, with its polarisability, in the gas", "formula": "C4H10F5NW", "ligands": {"NHtBu": "tert-butylamido"}, "about": "Each species is calculated as one molecule in vacuum, in its lowest form found. Molecules are chosen to fill series, and some have never been made.", "series": ["The ions of WF5X, in the gas"], "method": {"structure": "The lowest form found of the neutral, a singlet, from starts that the learned potential OrbMol-v2 proposed. It was relaxed in ωB97X-D3(BJ), in PySCF.", "cross_section": "The binary-encounter-Bethe (BEB) model of Kim and Rudd (Phys. Rev. A 50, 3954), a formula with no fitted constant, on the binding and kinetic energies of Hartree–Fock orbitals from PySCF 2.15.1. Those are in def2-TZVP. The level with the largest share (99%) of the orbital that ωB97X-D3(BJ)'s ion lacks is moved to ωB97M-V's vertical ionisation energy, as is any that lies above that, and the others keep Hartree–Fock's energies, which are often too deep. The rates depend strongly on those levels, so they're rougher than the peak. It's the total over all the ions that a collision gives, but leaves out excitation followed by autoionisation. Orbitals of like energies are listed together. Atoms beyond Ne have that basis uncontracted, and SBKJC core potentials, after Huo and Kim (Chem. Phys. Lett. 319, 576). Ionisation from those cores is left out.", "on_G₀W₀'s_levels": "The same sum, on ωB97X-D3(BJ)'s orbitals in that basis, with their binding energies from PySCF's G₀W₀ (density-fitted, by analytic continuation), and with no level moved. Each estimates a band of the photoelectron spectrum, without spin–orbit coupling, though beyond about 20 eV a real band often breaks up into satellites. Levels that DFT puts deeper than 40 eV only keep DFT's energies, and are marked so. A level's make-up is Löwdin's, in the free atoms' orbitals.", "dipole_and_polarisability": "ωB97M-V without its VV10 term, in PySCF, with all electrons in x2c-TZVPPall and diffuse functions. The polarisability is the electronic part alone, from the dipole in small static fields."}, "checks_against_measurements": ["On 1 measured peak cross section of a transition metal's compound, BEB on Hartree–Fock's levels is off by 0.30 Å² (2.0%), but that is too few to judge. BEB on G₀W₀'s levels is off by 9.7%.", "The rates, and the cross sections away from the peak, aren't checked.", "On 23 measured first photoelectron bands of transition metals' compounds (mostly closed shells), G₀W₀ is off by a mean of 0.25 eV (2.6%) and at most 0.7 eV, which passes the limit of 5% that was set beforehand. Their deeper levels aren't checked.", "On 16 measured polarisabilities (of hydrides, halides, three metallocenes and OsO4), ωB97M-V is off by a mean of 0.31 Å³ (3.6%), which passes the limit of 6% that was set beforehand, as do its trends. It had no case like this one, so this counts as unchecked."], "vertical_ionisation_energy_eV": {"ωB97M-V": 10.36, "PBE0-D3(BJ)": 10.19, "r²SCAN-D4": 9.97, "B2GP-PLYP-D3(BJ)": 10.44}, "Hartree–Fock_orbitals_[binding_eV,kinetic_eV,electrons]": [[11.9, 47.4, 2, "moved to the ionisation energy"], [13.4, 37.9, 2], [14.1, 33.8, 2], [14.6, 41.6, 2], [14.7, 29.1, 2], [15.1, 32.0, 2], [15.6, 29.7, 2], [16.4, 34.4, 2], [17.0, 85.6, 4], [17.3, 79.6, 2], [17.4, 44.4, 2], [17.4, 50.8, 2], [17.8, 80.6, 6], [18.2, 56.8, 2], [18.8, 79.4, 6], [19.8, 67.9, 4], [20.4, 68.2, 4], [20.8, 69.8, 2], [21.7, 74.2, 2], [22.0, 44.1, 2], [26.2, 34.8, 4], [29.1, 41.6, 2], [33.7, 46.5, 2], [42.6, 107.8, 6], [43.8, 103.4, 4], [60.5, 50.7, 6], [101.1, 37.2, 2], [306.4, 435.9, 8], [425.1, 601.9, 2], [716.0, 1013.4, 10]], "BEB_cross_section_Å²": {"12 eV": 0.158, "15 eV": 0.62, "20 eV": 3.19, "30 eV": 9.35, "50 eV": 15.8, "70 eV": 18.2, "100 eV": 18.9, "200 eV": 16.6, "500 eV": 10.5, "1000 eV": 6.6}, "its_peak": {"eV": 99, "Å²": 18.9}, "BEB_rate_coefficient_for_Maxwellian_electrons_m³_per_s": {"kT = 2 eV": {"value": 1.2e-16, "with_the_methods'_highest_and_lowest_ionisation_energies": [1.2e-16, 1.4e-16]}, "kT = 3 eV": {"value": 1.4e-15, "with_the_methods'_highest_and_lowest_ionisation_energies": [1.3e-15, 1.5e-15]}, "kT = 5 eV": {"value": 1.2e-14, "with_the_methods'_highest_and_lowest_ionisation_energies": [1.2e-14, 1.3e-14]}, "kT = 10 eV": {"value": 8.9e-14, "with_the_methods'_highest_and_lowest_ionisation_energies": [8.9e-14, 9.1e-14]}}, "on_G₀W₀'s_levels": {"G₀W₀_levels_[binding_eV,kinetic_eV,electrons,make-up]": [[10.7, 52.4, 2, "52% N 2p"], [12.4, 41.9, 2, "64% C 2p"], [13.0, 34.8, 2, "60% C 2p, 28% H 1s"], [13.3, 48.7, 2, "37% C 2p, 24% N 2p"], [13.8, 30.9, 2, "56% C 2p, 40% H 1s"], [14.0, 35.4, 2, "47% C 2p, 34% H 1s"], [14.0, 85.0, 2, "89% F 2p"], [14.5, 46.3, 2, "42% C 2p, 29% F 2p"], [14.5, 84.7, 4, "91% F 2p"], [14.8, 64.9, 2, "60% F 2p, 22% C 2p"], [15.0, 87.3, 4, "97% F 2p"], [15.4, 61.4, 4, "56% F 2p, 25% C 2p"], [15.9, 83.6, 4, "92% F 2p"], [16.0, 30.5, 2, "62% C 2p, 24% H 1s"], [16.2, 63.8, 2, "64% F 2p, 21% C 2p"], [16.3, 53.7, 2, "42% F 2p, 26% C 2p"], [17.0, 60.4, 4, "55% F 2p"], [17.5, 67.6, 4, "68% F 2p"], [17.9, 58.1, 2, "41% F 2p, 20% N 2p"], [18.5, 76.4, 2, "72% F 2p"], [19.5, 40.4, 2, "26% N 2p, 23% H 1s"], [23.1, 35.6, 4, "46% C 2s, 31% H 1s"], [25.1, 42.9, 2, "39% C 2s, 20% H 1s"], [28.5, 46.5, 2, "40% N 2s, 28% C 2s"], [36.0, 109.3, 6, "94% F 2s"], [36.6, 104.2, 2, "84% F 2s"], [37.4, 104.0, 2, "83% F 2s"], [53.9, 50.3, 6, "96% W 5p", "DFT's"], [89.7, 37.5, 2, "97% W 5s", "DFT's"], [280.4, 435.5, 8, "99% C 1s", "DFT's"], [393.5, 601.3, 2, "100% N 1s", "DFT's"], [674.1, 1012.9, 10, "100% F 1s", "DFT's"]], "BEB_cross_section_Å²": {"12 eV": 0.108, "15 eV": 0.976, "20 eV": 5.11, "30 eV": 12.5, "50 eV": 19.6, "70 eV": 22.1, "100 eV": 22.7, "200 eV": 19.5, "500 eV": 12.3, "1000 eV": 7.65}, "its_peak": {"eV": 94, "Å²": 22.7}, "BEB_rate_coefficient_for_Maxwellian_electrons_m³_per_s": {"kT = 2 eV": 1.7e-16, "kT = 3 eV": 2e-15, "kT = 5 eV": 1.8e-14, "kT = 10 eV": 1.2e-13}, "agreement": "Its first level, at 10.69 eV, is 3% above ωB97M-V's vertical ionisation energy. Its peak is 20% above that on Hartree–Fock's levels, and its rate at kT = 3 eV is 47% above theirs."}, "in_ωB97M-V": {"dipole_moment_D": 5.28, "mean_polarisability_Å³": 15.9}, "atoms_in_ωB97X-D3(BJ)_Å": "W 0.000 0.000 0.000; F 0.563 -0.459 -1.715; F -0.897 0.329 1.600; F -1.725 -0.131 -0.726; F 0.129 -1.773 0.475; F 0.081 1.801 -0.398; C 3.965 0.365 1.739; C 2.791 -0.559 1.395; C 3.255 -1.661 0.437; C 2.199 -1.146 2.683; N 1.758 0.272 0.716; H 4.394 0.813 0.828; H 3.645 1.174 2.416; H 4.761 -0.203 2.243; H 3.650 -1.224 -0.493; H 4.055 -2.253 0.910; H 2.433 -2.342 0.179; H 2.976 -1.708 3.224; H 1.829 -0.344 3.339; H 1.369 -1.832 2.470; H 2.080 1.230 0.614", "run_times": ["ωB97X-D3(BJ) relaxations of a neutral species, with its vibrations, and its single points in four functionals and with spin–orbit coupling, and its ions at that structure, its Hartree–Fock orbitals and its dipole in small fields, in PySCF (21 atoms): 1,597 s on 16 vCPUs (AMD EPYC).", "ωB97X-D3(BJ) single points of a neutral and its cation, with the neutral's Hartree–Fock orbitals and G0W0 levels, in PySCF (21 atoms): 403 s on 16 vCPUs (AMD EPYC)."]}